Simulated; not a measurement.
{"material": "amorphous SiO₂/largely crystalline HfO₂ with an oxide layer of 50% Ga and 50% Yb", "family": "dipole layers between amorphous silica and largely crystalline hafnia", "design": {"dopant": "Ga", "codopant": "Yb", "share": 50}, "added_cations_1e14_per_cm2": {"Ga": 3.63, "Yb": 3.63}, "method": "Learned potentials made this structure. NEP89 quenched the two films, and PET-MAD relaxed them, and then, with every mass set to 25 u, melted the middle of the stack at 5000 K, held it at 3200 K for 4.5 ps, cooled it to 1400 K in 9 ps and then to 100 K, and relaxed it. r²SCAN in VASP at 420 eV (PAW, Γ point, dipole correction) then relaxed it for up to 12 steps, towards 0.12 eV/Å. Atoms tagged 0 stayed where the potentials put them, and those tagged 2 moved as one body. A threshold shift is the vacuum step of a blank, which is the same stack with a layer of HfO₂, less this stack's. The learned potential is poor for open 4f shells, so it melted Lu in place of Yb, and only the DFT relaxation tells the two apart. There Yb is trivalent, with its 4f electrons held in the core, so their levels are left out of the gap. Our DFT code has no PAW file of Eu, Gd or Yb with 4f in the core, so VASP calculated these cells. The undoped ones are our DFT code's.", "check_against_measurements": "This method missed its check: for six elements, differences between mean shifts were 0.32 V off, where 0.25 was allowed and predicting no change gives 0.44. That supports a large change's direction, and not its size. The other quantities are unchecked. No measured shift was compared for Ga. No measured shift was compared for Yb.", "limits": "There is no silicon channel, gate metal or fixed charge, and the layer was put at the interface by hand. The potentials have no explicit long-range electrostatics. PET-MAD's energies favour large dipoles more than r²SCAN's do, so it probably exaggerates differences between layers. The slab's free faces can set its gap. The melt's height is fixed by an assumed volume for each oxide, which the added thickness mostly repeats.", "note": "This is one small glass. Its step scatters from glass to glass by 0.6 to 1.2 V, depending on the layer, so only the mean of many is a prediction. A state's shares are of its weight inside VASP's PAW spheres, and another division would give other shares.", "zero_of_the_shifts": "The blank only adds HfO₂ to HfO₂, which should shift nothing, yet its vacuum step lies 0.26 ± 0.05 V from that of the stack with no layer, for an unknown cause. So the zero of these shifts is unsure by about that much, and those from the blank were mostly more negative than the measured ones.", "threshold_shift_of_all_cells_V": {"mean": 0.029, "standard_error": 0.077, "cells": 128, "mean_from_the_stack_with_no_layer": 0.294}, "r2SCAN": {"vacuum_step_hafnia_less_silica_eV": -1.558, "slab_gap_eV": 4.069, "highest_filled_state_shares": {"O": 0.89, "Si": 0.0, "Hf": 0.04, "Yb": 0.06, "Ga": 0.0}, "lowest_empty_state_shares": {"O": 0.17, "Si": 0.0, "Hf": 0.78, "Yb": 0.01, "Ga": 0.05}, "threshold_shift_V": 0.143, "largest_force_left_eV_per_angstrom": 0.195, "dopants": {"Ga": {"effective_coordination_number": 4.09, "oxygen_bond_angstrom": 1.893, "share_of_its_oxygens_on_Si": 0.44, "share_of_its_oxygens_on_Hf": 0.5}, "Yb": {"effective_coordination_number": 5.96, "oxygen_bond_angstrom": 2.239, "share_of_its_oxygens_on_Si": 0.5, "share_of_its_oxygens_on_Hf": 0.55}}, "Si_O_Si_bridges": 39, "oxygens_on_one_Si": 18, "O_O_bonds": 0}, "structure_from_the_learned_potentials": {"cell_angstrom": [10.5, 10.5, 29.0], "elements": "O O O O O Si Si O Si Si Si O Si Si O O O Si O Si Si O O Si Si Si O O O O O Si O O O O O O O O Si O O O Si O O O O O O O O Si O O O Si Si O Si Si Si O Si O Si O O O O O Hf O O O Hf O Hf O O O O O O O Hf O O O Hf Hf O O O O Hf O O O O O O Hf Hf O Hf O Hf O O Hf O O Hf Hf O O Hf O Hf O Hf O Hf O Hf O O Hf O Hf O O Hf O O O O O O O Hf Hf O Yb Yb Ga O O O O O O O O O Ga Ga Yb Ga O Yb O", "tags": "10101100000011110010110100110001001100111010000101011100101101001011011021122222121211221221222121211111111222211122211221121112221212122121121111111111111111111111", "positions_angstrom": [[10.058, 7.441, 10.505], [6.463, 9.793, 5.357], [8.981, 6.486, 12.618], [7.145, 3.904, 5.738], [4.202, 8.148, 11.134], [9.441, 0.763, 9.177], [5.062, 9.721, 6.195], [4.737, 3.018, 6.281], [2.286, 0.317, 6.274], [1.471, 7.931, 7.543], [6.609, 5.971, 8.63], [3.157, 4.156, 8.011], [3.102, 8.631, 12.255], [9.824, 6.06, 11.274], [1.467, 8.234, 9.108], [3.22, 7.492, 13.494], [5.326, 6.929, 8.255], [5.747, 4.28, 6.472], [1.578, 8.75, 11.647], [3.699, 2.698, 7.47], [0.583, 8.702, 10.343], [4.314, 2.365, 11.562], [3.79, 0.089, 5.638], [4.176, 4.663, 14.472], [8.681, 3.822, 6.306], [6.807, 9.943, 8.624], [10.215, 10.063, 10.008], [3.357, 10.041, 13.138], [4.597, 8.189, 6.085], [6.177, 4.528, 8.023], [0.676, 4.201, 8.65], [3.688, 1.913, 10.111], [8.748, 3.639, 7.925], [8.982, 10.395, 5.418], [0.571, 5.439, 12.293], [6.517, 6.409, 10.232], [1.889, 9.407, 6.986], [8.011, 6.479, 7.909], [9.765, 2.222, 9.854], [7.797, 0.619, 9.198], [2.157, 4.378, 9.235], [4.516, 2.015, 8.689], [0.391, 6.665, 14.76], [9.978, 0.842, 7.634], [9.97, 1.032, 6.018], [5.452, 10.163, 7.734], [8.366, 7.775, 5.595], [2.416, 3.009, 10.127], [2.732, 6.909, 7.291], [6.324, 7.844, 12.43], [0.962, 0.732, 5.41], [2.97, 0.524, 10.513], [6.924, 3.486, 15.813], [5.495, 2.967, 16.374], [9.45, 2.54, 5.658], [2.49, 1.681, 7.148], [5.016, 9.017, 15.234], [7.912, 9.303, 5.936], [5.846, 7.831, 10.885], [6.404, 9.039, 9.922], [9.066, 6.73, 6.65], [10.093, 5.834, 13.638], [4.341, 6.862, 6.946], [4.889, 5.607, 6.041], [8.95, 0.48, 16.036], [9.337, 5.275, 5.968], [9.736, 3.718, 9.207], [4.571, 4.962, 12.957], [0.046, 7.358, 6.98], [2.435, 5.528, 10.276], [9.302, 4.851, 10.32], [7.828, 9.237, 7.57], [9.688, 9.301, 22.103], [7.012, 7.233, 15.479], [3.484, 0.353, 17.943], [0.301, 0.551, 21.824], [7.019, 7.55, 23.194], [5.868, 2.301, 23.633], [4.428, 2.299, 22.114], [3.06, 9.292, 23.576], [9.404, 9.394, 19.898], [0.616, 5.801, 23.639], [9.208, 1.469, 17.454], [5.868, 5.804, 23.633], [4.45, 3.167, 15.115], [6.944, 5.069, 19.267], [7.02, 4.052, 23.199], [3.059, 5.796, 23.587], [10.209, 7.242, 17.905], [0.301, 4.049, 21.827], [9.685, 2.301, 22.106], [8.83, 7.515, 19.433], [3.023, 0.549, 21.628], [5.548, 4.049, 21.818], [3.06, 2.291, 23.592], [2.168, 6.568, 16.831], [9.687, 5.801, 22.102], [5.221, 4.023, 17.575], [0.616, 2.298, 23.643], [9.491, 5.714, 20.018], [2.512, 4.713, 14.455], [7.492, 7.517, 18.132], [4.825, 5.824, 15.376], [2.442, 10.436, 19.607], [8.643, 3.971, 19.371], [6.838, 10.178, 18.693], [5.55, 7.421, 14.204], [5.55, 7.547, 21.808], [4.431, 5.797, 22.113], [3.026, 7.537, 21.628], [8.307, 2.305, 23.571], [3.296, 6.931, 18.619], [4.374, 9.795, 19.982], [0.24, 3.757, 18.732], [1.768, 7.546, 23.213], [1.766, 4.046, 23.219], [8.276, 4.051, 21.614], [0.862, 0.087, 18.198], [0.529, 5.366, 17.507], [8.276, 0.555, 21.614], [7.017, 0.552, 23.197], [2.544, 3.519, 17.73], [0.796, 8.836, 17.244], [8.307, 9.302, 23.564], [2.337, 3.874, 19.639], [1.772, 1.901, 19.63], [8.445, 0.703, 19.361], [3.024, 4.039, 21.635], [0.617, 9.299, 23.64], [4.433, 9.297, 22.105], [5.328, 1.437, 16.844], [1.768, 0.547, 23.215], [9.387, 1.607, 14.954], [0.304, 7.552, 21.819], [5.276, 0.892, 18.884], [5.868, 9.301, 23.627], [8.308, 5.805, 23.566], [7.002, 2.261, 19.261], [8.278, 7.549, 21.612], [9.848, 9.66, 16.207], [1.664, 5.724, 19.174], [5.546, 0.551, 21.812], [1.054, 2.078, 17.651], [8.913, 3.393, 15.692], [7.451, 0.037, 15.891], [6.54, 8.921, 16.801], [6.505, 5.832, 17.119], [3.006, 1.121, 12.304], [2.009, 2.461, 13.09], [2.106, 8.518, 18.938], [2.135, 8.947, 15.767], [4.403, 2.533, 19.933], [9.349, 4.548, 14.228], [9.481, 2.237, 20.083], [1.984, 1.51, 15.862], [4.139, 5.392, 19.839], [0.476, 3.653, 16.13], [2.159, 7.198, 15.015], [5.473, 4.032, 19.466], [2.744, 4.367, 12.033], [1.76, 3.008, 14.843], [4.942, 7.331, 17.683], [3.575, 0.044, 15.734], [8.858, 4.723, 17.354]]}, "structure_after_r2SCAN": {"cell_angstrom": [10.5, 10.5, 29.0], "elements": "O O O O O Si Si O Si Si Si O Si Si O O O Si O Si Si O O Si Si Si O O O O O Si O O O O O O O O Si O O O Si O O O O O O O O Si O O O Si Si O Si Si Si O Si O Si O O O O O Hf O O O Hf O Hf O O O O O O O Hf O O O Hf Hf O O O O Hf O O O O O O Hf Hf O Hf O Hf O O Hf O O Hf Hf O O Hf O Hf O Hf O Hf O Hf O O Hf O Hf O O Hf O O O O O O O Hf Hf O Yb Yb Ga O O O O O O O O O Ga Ga Yb Ga O Yb O", "tags": "10101100000011110010110100110001001100111010000101011100101101001011011021122222121211221221222121211111111222211122211221121112221212122121121111111111111111111111", "positions_angstrom": [[10.044, 7.388, 10.649], [6.463, 9.793, 5.357], [9.018, 6.201, 12.721], [7.145, 3.904, 5.738], [4.225, 7.989, 11.038], [9.451, 0.735, 9.184], [5.062, 9.721, 6.195], [4.737, 3.018, 6.281], [2.286, 0.317, 6.274], [1.471, 7.931, 7.543], [6.609, 5.971, 8.63], [3.157, 4.156, 8.011], [3.124, 8.324, 12.2], [9.845, 5.948, 11.322], [1.402, 8.161, 9.113], [3.171, 7.038, 13.266], [5.326, 6.929, 8.255], [5.747, 4.28, 6.472], [1.618, 8.663, 11.625], [3.699, 2.698, 7.47], [0.558, 8.639, 10.371], [4.301, 2.224, 11.534], [3.79, 0.089, 5.638], [4.36, 4.162, 14.405], [8.681, 3.822, 6.306], [6.807, 9.943, 8.624], [10.206, 10.012, 10.01], [3.474, 9.718, 13.101], [4.597, 8.189, 6.085], [6.177, 4.528, 8.023], [0.676, 4.201, 8.65], [3.676, 1.806, 10.075], [8.748, 3.639, 7.925], [8.982, 10.395, 5.418], [0.613, 5.215, 12.237], [6.547, 6.344, 10.218], [1.889, 9.407, 6.986], [8.011, 6.479, 7.909], [9.786, 2.196, 9.849], [7.803, 0.608, 9.208], [2.16, 4.313, 9.244], [4.516, 2.015, 8.689], [0.489, 6.018, 14.827], [9.978, 0.842, 7.634], [9.97, 1.032, 6.018], [5.452, 10.163, 7.734], [8.366, 7.775, 5.595], [2.402, 2.897, 10.084], [2.732, 6.909, 7.291], [6.346, 7.682, 12.375], [0.962, 0.732, 5.41], [3.025, 0.366, 10.407], [7.111, 2.743, 15.496], [5.692, 2.269, 16.093], [9.45, 2.54, 5.658], [2.49, 1.681, 7.148], [5.131, 8.266, 15.085], [7.912, 9.303, 5.936], [5.872, 7.762, 10.837], [6.42, 9.003, 9.908], [9.066, 6.73, 6.65], [10.124, 5.381, 13.62], [4.341, 6.862, 6.946], [4.889, 5.607, 6.041], [9.158, -0.177, 15.751], [9.337, 5.275, 5.968], [9.736, 3.69, 9.203], [4.779, 4.725, 12.949], [0.046, 7.358, 6.98], [2.512, 5.396, 10.338], [9.283, 4.818, 10.303], [7.828, 9.237, 7.57], [9.932, 8.534, 21.808], [7.182, 6.533, 15.219], [3.693, -0.355, 17.687], [0.545, -0.216, 21.528], [7.264, 6.784, 22.899], [6.112, 1.534, 23.338], [4.673, 1.532, 21.819], [3.304, 8.526, 23.281], [9.598, 8.632, 19.618], [0.86, 5.035, 23.344], [9.422, 0.802, 17.18], [6.113, 5.038, 23.338], [4.602, 2.605, 14.873], [7.182, 4.367, 19.044], [7.264, 3.285, 22.904], [3.303, 5.029, 23.292], [10.418, 6.555, 17.704], [0.546, 3.283, 21.532], [9.93, 1.535, 21.811], [9.014, 6.758, 19.177], [3.267, -0.217, 21.333], [5.793, 3.282, 21.522], [3.304, 1.525, 23.297], [2.39, 5.935, 16.695], [9.931, 5.035, 21.807], [5.468, 3.276, 17.34], [0.861, 1.532, 23.348], [9.713, 4.968, 19.744], [2.703, 4.266, 14.346], [7.738, 6.822, 17.822], [4.997, 5.231, 15.384], [2.662, 9.757, 19.335], [8.863, 3.231, 19.089], [7.065, 9.486, 18.386], [5.71, 6.736, 13.983], [5.794, 6.781, 21.513], [4.675, 5.03, 21.818], [3.27, 6.77, 21.332], [8.551, 1.538, 23.276], [3.503, 6.285, 18.49], [4.599, 9.064, 19.697], [0.441, 3.07, 18.485], [2.013, 6.78, 22.918], [2.011, 3.279, 22.924], [8.52, 3.284, 21.319], [1.022, -0.576, 18.007], [0.752, 4.712, 17.303], [8.52, -0.212, 21.319], [7.261, -0.215, 22.902], [2.698, 2.911, 17.425], [0.958, 8.167, 17.059], [8.552, 8.535, 23.269], [2.584, 3.194, 19.348], [2.025, 1.233, 19.341], [8.686, -0.045, 19.081], [3.268, 3.272, 21.34], [0.862, 8.532, 23.345], [4.677, 8.531, 21.81], [5.49, 0.731, 16.522], [2.013, -0.22, 22.92], [9.576, 0.973, 14.684], [0.548, 6.785, 21.524], [5.49, 0.163, 18.585], [6.113, 8.534, 23.332], [8.552, 5.038, 23.271], [7.23, 1.531, 18.998], [8.522, 6.782, 21.316], [10.084, 9.022, 15.958], [1.884, 5.037, 18.978], [5.791, -0.216, 21.517], [1.201, 1.398, 17.433], [9.093, 2.752, 15.42], [7.665, -0.657, 15.624], [6.748, 8.226, 16.538], [6.674, 5.164, 16.935], [3.074, 0.801, 12.226], [2.034, 2.129, 12.954], [2.266, 7.861, 18.735], [2.299, 8.312, 15.612], [4.648, 1.764, 19.661], [9.434, 3.992, 14.001], [9.716, 1.478, 19.793], [2.163, 0.887, 15.658], [4.373, 4.636, 19.585], [0.621, 3.039, 15.909], [2.308, 6.56, 14.882], [5.741, 3.271, 19.226], [2.833, 4.138, 12.001], [1.967, 2.471, 14.745], [5.157, 6.657, 17.596], [3.743, -0.621, 15.481], [9.017, 4.006, 17.108]]}, "run_times": ["melt and quench of 2 cells with the learned potential PET-MAD, 64 runs (164 atoms): 2,583 to 5,877 s each on 4 vCPUs (AMD EPYC, Intel Xeon).", "r²SCAN relaxation in VASP, 128 runs (164 atoms): 961 to 6,635 s each on 16 vCPUs (AMD EPYC, Intel Xeon).", "HSE06 single point in VASP, 4 runs (164 atoms): 1,147 to 1,885 s each on 16 vCPUs (AMD EPYC, Intel Xeon)."]}